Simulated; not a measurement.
{"property": "capture of carriers at a defect's level", "host": "wurtzite ZnO", "formula": "ZnO", "space_group": "P6_3mc", "defect": "Ag on a site of Zn next to S on a site of O", "symbol": "Ag_Zn–S_O", "level": "(0/-1)", "method": "Every value is calculated by DFT, and not measured, in our plane-wave PAW DFT code. Each is under its method's name: the screened hybrid HSE06; DD-r²SCAN, which is r²SCAN with a share of 1/ε∞ = 0.229 of unscreened exact exchange; the middle-range hybrid HISS; or plain r²SCAN, whose gap is too narrow. The cell has 140 sites, on r²SCAN's lattice, with one mean-value k-point and smooth cutoffs centred on 510 eV (HSE06 and HISS) and 540 eV (DD-r²SCAN and r²SCAN). Each charge's start came from a search of many sites, shapes and spins in r²SCAN and HSE06, on an earlier build. HSE06 relaxed those starts. To find two states that a downhill path joins, one charge's structure is then given the other charge and relaxed. Each method relaxed both states at those spins, and followed each along the line through the minima, with closed shells kept unpolarised. Lower electronic states were searched for at both minima's structures, and not at the other points. The points take a looser SCF tolerance than the default, which moved a test's energy by under 0.2 meV. Where the carrier leaves its orbital on the defect, the difference of the two curves is extended as a straight line. Levels have Kumagai and Oba's correction (Phys. Rev. B 89, 195205), and count from that method's own band edges. The ions beyond the cell are added, as a second vibration that a point charge displaces, to the relaxation energies, Huang–Rhys factors, light, barriers and cross-sections. Cross-sections follow Alkauskas, Yan and Van de Walle (Phys. Rev. B 90, 075202), on each method's anharmonic curves. All take HSE06's electron–phonon coupling with the bands within 26 meV of the edge, uncorrected for the cell's charge, and a point charge's Sommerfeld factor at HSE06's harmonic mean mass. That analysis is by our own code. There is no spin–orbit coupling, dispersion term, vibrational entropy or narrowing of the gap by vibrations.", "lab_check": {"result": "This kind missed most of the marks that were set before it was compared with measurements. Only its levels passed. The figures are HSE06's, mostly for Si, Ge and GaN, and no gate oxide or silicon nitride was checked.", "levels": "Passed in HSE06 and DD-r²SCAN, and missed in the other two. 55 of 57 were found, and missed by 0.13 eV on average (10% of the gap), and by up to 0.67. DD-r²SCAN's missed by 0.13, HISS's by 0.18 and r²SCAN's by 0.28. Differences within a host missed by 0.14 eV, which is 90% of their mean size, though those over 0.2 eV had the right sign in 93% of pairs. The only three in oxides (Ga₂O₃ and ZnO) were all about 0.4 eV too shallow (34 to 71% of their depth). HSE06's gaps of GaN and AlN are 8% too narrow, and the other hybrids' 5 to 16% too wide. Oxides' gaps may be further off.", "relaxation_energies": "Missed. 20 were too large by 0.17 eV on average (53% of the measured mean), as an offset and not a factor, and the other hybrids' were larger still. In GaN about 0.07 eV of that comes from how the measured ones are defined. Changes within a host were good to 28%, and those over 0.1 eV had the right sign in 96% of pairs. Ten phonon energies were 37% too low, largely as they leave out the ions beyond the cell.", "light": "Missed. All 16 energies were too low, by 0.45 eV on average (17%; DD-r²SCAN's missed by 12% and HISS's by 11%) and by up to 1.3 in ZnO, though changes over 0.2 eV within a host all had the right sign. Ten widths in GaN were within 11% on average, but their order was unreliable.", "cross_sections": "Missed badly. 30 of 44 got a value. The 16 that release under three times their relaxation energy were off by a median factor of 10, and by up to 10⁵. The other 14 were off by a median factor of about 6,000, and by up to 10¹⁰ or more, nearly all too low, as were all 7 at attractive centres.", "barriers": "Missed. The cross-sections' own had a value for only 11, which missed by 0.02 eV on average, or as much as their size. Of the 16 classical barriers on the curves, 8 were under 0.1 eV, and the rest were 0.12 to 2.3 eV. So a high barrier or a small cross-section here doesn't show that the real capture is slow."}, "known_error": "A random sample, of 69 levels of 25 defects, was repeated in HSE06 in a cell about twice as large, at one k-point. In gaps over 2 eV the levels moved by 0.3% of the gap on average, the relaxation energies by 1.5% of their mean and the barriers by 5% of theirs. In narrower gaps those were 1.3%, 7% and 27%, the last mostly in a few cases. Cross-sections typically moved under twofold, but at worst by over 10⁵ (in Ge). By the later, fuller set of those repeats, about one in nine distances between the minima, and one in seven Huang–Rhys factors, moved by 10% or more. Searching 26 crossings in all coordinates changed their barriers by about 20% of their mean, and lowered 5 by over 0.1 eV. In a small cell, VASP's HSE06 repeated 172 sums of the two relaxation energies to 0.3% of their mean in the wider gaps, and to 0.5% in the narrower. In one more it ended in another electronic state, and was 55% higher. A barrier that rests on an extended curve is rough. Searching 61 defects again, with three times the random moves, found a lower state at 7 of their 183 stable charges (4%).", "definitions": "Q is the mass-weighted distance along the straight line from the higher charge's minimum (x = 0) to the lower's (x = 1). A charge's relaxation energy is its energy at the other's structure above its own minimum. Its phonon energy is from the cell's curvature along Q about that minimum, and its Huang–Rhys factor counts the phonons in its relaxation. A barrier on the curves is the least classical energy at which the two states meet, with the carrier at its band's edge. Tunnelling or a crossing off the line can make a real activation energy far lower, and a repulsive centre's field adds to it. Marcus's is (released − λ)²/4λ, for the mean relaxation energy λ, where the two are within twofold. A capture is inverted if it releases more than the final charge's relaxation energy. Light's energies are vertical ones, between the level and that band's edge. They're given where they lie in the gap and both charges keep the carrier on the defect, and don't show that it glows. A width is at half height, for a Gaussian. It takes one vibration along the line for all those in the cell, and so is narrower than they would give wherever soft and stiff ones both take part. A cross-section is for direct capture by many phonons alone, into one final structure, and is the coefficient over √(3kT/m), with the density-of-states mass. It leaves out capture through excited or hydrogen-like states, other vibrations, Auger capture and light, so a real one can be far larger. The carrier is taken to be in its band, though many oxides trap holes by themselves. A host's atom between the sites, with an empty site beside it, has sometimes just swung aside by about 1 Å, with its bonds whole. A small v is a vacancy.", "notes_with_values_in_HSE06_unless_they_name_another_method": ["Some of these results are doubtful; see the notes after them."], "band_gap_eV": {"HSE06": 2.54, "DD-r²SCAN": 3.35, "HISS": 3.46, "r²SCAN": 1.26}, "level_above_valence_band_eV": {"HSE06": 1.65, "DD-r²SCAN": 2.04, "HISS": 2.05, "r²SCAN": 0.91}, "distance_between_the_minima_u½Å": {"HSE06": 2.57, "DD-r²SCAN": 2.47, "HISS": 2.34, "r²SCAN": 2.52}, "longest_move_of_an_atom_Å": {"HSE06": 0.18, "DD-r²SCAN": 0.18, "HISS": 0.17, "r²SCAN": 0.16}, "part_of_each_relaxation_energy_from_ions_beyond_the_cell_eV": 0.21, "states": [{"charge": 0, "net_spin_μB": 1, "structure_in_HSE06": "One Ag lies 0.47 Å from a 4-fold site of Zn, with 4 O at 2.19 to 2.68 Å and 1 S at 2.32 Å. One S lies on a 4-fold site of O, with 3 Zn at 2.27 Å and 1 Ag at 2.32 Å. Those two atoms are 2.32 Å apart.", "relaxation_energy_eV": {"HSE06": 0.62, "DD-r²SCAN": 0.65, "HISS": 0.69, "r²SCAN": 0.51}, "phonon_energy_meV": {"HSE06": 24, "DD-r²SCAN": 25, "HISS": 28, "r²SCAN": 21}, "Huang_Rhys_factor": {"HSE06": 21.0, "DD-r²SCAN": 20.0, "HISS": 20.0, "r²SCAN": 18.0}}, {"charge": -1, "net_spin_μB": 0, "structure_in_HSE06": "One Ag lies 0.35 Å from a 4-fold site of Zn, with 4 O at 2.29 to 2.91 Å and 1 S at 2.39 Å. One S lies on a 4-fold site of O, with 3 Zn at 2.22 Å and 1 Ag at 2.39 Å. Those two atoms are 2.39 Å apart.", "relaxation_energy_eV": {"HSE06": 0.66, "DD-r²SCAN": 0.69, "HISS": 0.72, "r²SCAN": 0.56}, "phonon_energy_meV": {"HSE06": 23, "DD-r²SCAN": 25, "HISS": 27, "r²SCAN": 21}, "Huang_Rhys_factor": {"HSE06": 22.0, "DD-r²SCAN": 22.0, "HISS": 22.0, "r²SCAN": 19.0}}], "electron_capture": {"reaction": "Ag_Zn–S_O(0) + e⁻ → Ag_Zn–S_O(-1)", "centre": "neutral", "energy_released_eV": {"HSE06": 0.9, "DD-r²SCAN": 1.31, "HISS": 1.41, "r²SCAN": 0.34}, "barrier_on_the_curves_eV": {"HSE06": 0.02, "r²SCAN": 0.02}, "Marcus's_barrier_eV": {"HSE06": 0.03, "DD-r²SCAN": 0.16, "HISS": 0.18, "r²SCAN": 0.02}, "emitted_light_eV": {"HSE06": 0.24, "DD-r²SCAN": 0.63, "HISS": 0.69}, "its_width_at_0_K_eV": {"DD-r²SCAN": 0.39, "HISS": 0.41}, "absorbed_light_that_frees_the_carrier_eV": {"HSE06": 1.52, "DD-r²SCAN": 1.96, "HISS": 2.1, "r²SCAN": 0.86}, "doubts_on_the_cross_section": "The coupling along the line is very weak, as it is where symmetry forbids it, so other vibrations, or a band just past the edge, may carry the capture.", "direct_multiphonon_cross_section_at_300_K_cm²": {"HSE06": 2.1e-18, "DD-r²SCAN": 9.4e-20, "HISS": 5.2e-20, "r²SCAN": 1.4e-18}, "its_range_among_the_hybrids_in_decades": 1.6, "in_HSE06": {"coupling_eV_per_u½Å": 0.0006, "coupling_taken_at": "Ag_Zn–S_O(-1)", "Sommerfeld_factor_at_300_K": 1.0, "coefficient_at_300_K_cm³_per_s": 4.9e-11, "cross_section_cm²": {"150 K": 2.5e-18, "450 K": 1.8e-18}, "its_activation_energy_near_300_K_eV": -0.01}}, "hole_capture": {"reaction": "Ag_Zn–S_O(-1) + h⁺ → Ag_Zn–S_O(0)", "centre": "attractive", "energy_released_eV": {"HSE06": 1.65, "DD-r²SCAN": 2.04, "HISS": 2.05, "r²SCAN": 0.91}, "Marcus's_barrier_eV": {"HSE06": 0.4, "DD-r²SCAN": 0.7, "HISS": 0.64, "r²SCAN": 0.07}, "emitted_light_eV": {"HSE06": 1.02, "DD-r²SCAN": 1.39, "HISS": 1.37, "r²SCAN": 0.4}, "its_width_at_0_K_eV": {"HSE06": 0.36, "DD-r²SCAN": 0.37, "HISS": 0.38}, "absorbed_light_that_frees_the_carrier_eV": {"HSE06": 2.3, "DD-r²SCAN": 2.72, "HISS": 2.77}, "doubts_on_the_cross_section": "The coupling along the line is very weak, as it is where symmetry forbids it, so other vibrations, or a band just past the edge, may carry the capture. An attractive centre often captures much faster through its hydrogen-like states.", "direct_multiphonon_cross_section_at_300_K_cm²": {"HSE06": 9.4e-21, "DD-r²SCAN": 6.5e-24, "HISS": 2.1e-23, "r²SCAN": 5.1e-17}, "its_range_among_the_hybrids_in_decades": 3.2, "in_HSE06": {"coupling_eV_per_u½Å": 0.001, "coupling_taken_at": "Ag_Zn–S_O(0)", "Sommerfeld_factor_at_300_K": 15.0, "coefficient_at_300_K_cm³_per_s": 8.4e-14, "cross_section_cm²": {"150 K": 2.1e-21, "450 K": 4.5e-20}, "its_activation_energy_near_300_K_eV": 0.09}}, "agreement_between_methods": {"the_level_lies": {"in the gap's upper half": "HSE06, DD-r²SCAN, HISS and r²SCAN"}, "the_lower_barrier_on_the_curves_is": {"the electron's": "HSE06, DD-r²SCAN, HISS and r²SCAN"}, "the_electron's_capture_is": {"inverted": "HSE06, DD-r²SCAN and HISS", "not inverted": "r²SCAN"}, "the_hole's_capture_is": {"inverted": "HSE06, DD-r²SCAN, HISS and r²SCAN"}, "range_of_λ_among_the_hybrids_as_percent_of_its_mean": 10}, "atoms_in_HSE06": {"orbital_that_takes_the_carrier": "By Löwdin's projections at x = 0.5 and one k-point, which can make like atoms differ, it has 36% on S1 (mostly p), 31% on Ag1 (mostly d), 7% on O1 (mostly p), 6% on O2 (mostly p) and 6% on O3 (mostly p), and 2% on the half of the atoms that is furthest from the defect.", "bonds_and_near_distances_that_change_most_Å_from_0_to_-1": ["O1–Ag1 2.190 → 2.287", "O2–Ag1 2.197 → 2.286", "O3–Ag1 2.205 → 2.286", "Ag1–S1 2.318 → 2.387", "O4–Zn4 2.021 → 1.970", "Zn3–S1 2.274 → 2.223"], "columns": "atom | place at x = 0, in Å from the defect's middle | move to x = 1, in Å | moments at x = 0 and 1, in μB | Bader charges likewise", "nearest_atoms": ["Ag1 | 0.00 0.00 -1.16 | -0.01 -0.01 0.11 | 0.36 0.00 | 0.76 0.50", "S1 | 0.00 0.00 1.16 | 0.00 0.00 0.18 | 0.28 0.00 | -0.77 -0.97", "O1 | -0.01 2.18 -1.42 | 0.00 0.06 -0.06 | 0.07 0.00 | -1.25 -1.28", "O2 | 1.88 -1.11 -1.43 | 0.05 -0.03 -0.06 | 0.07 0.00 | -1.25 -1.28", "O3 | -1.88 -1.11 -1.43 | -0.06 -0.03 -0.06 | 0.06 0.00 | -1.25 -1.28", "Zn1 | 1.83 -1.08 1.95 | -0.01 0.00 0.04 | 0.01 0.00 | 1.23 1.21", "Zn2 | -1.84 -1.08 1.95 | 0.00 0.00 0.04 | 0.01 0.00 | 1.23 1.21", "Zn3 | 0.00 2.12 1.97 | 0.00 -0.01 0.04 | 0.01 0.00 | 1.23 1.21", "O4 | 0.00 -0.01 -3.84 | 0.00 0.00 -0.12 | 0.03 0.00 | -1.30 -1.30", "Zn4 | 0.00 -0.02 -5.86 | 0.00 0.00 -0.07 | 0.00 0.00 | 1.30 1.30"]}, "curves_in_HSE06": {"columns": "x | Q in u½Å | the cell's energy in eV above its own minimum, of Ag_Zn–S_O(0) | of Ag_Zn–S_O(-1). Brackets mark a point that the curve leaves out, as one charge's electrons are changing their state there or before it, and a dash one that wasn't obtained.", "points": ["-2.26 | -5.82 | 2.623 | (4.645)", "-1.70 | -4.37 | 1.416 | (3.307)", "-1.14 | -2.93 | 0.613 | 2.106", "-0.57 | -1.47 | 0.149 | 1.123", "0.00 | 0.00 | 0.000 | 0.447", "0.25 | 0.64 | 0.027 | 0.249", "0.50 | 1.29 | 0.107 | 0.110", "0.75 | 1.93 | 0.237 | 0.027", "1.00 | 2.57 | 0.414 | 0.000", "1.57 | 4.03 | 0.972 | 0.135", "2.20 | 5.66 | 1.819 | 0.589", "2.87 | 7.38 | (2.802) | 1.389", "3.59 | 9.24 | – | 2.593"]}, "host_crystal": {"primitive_cell_Å": ["3.2354 0.0000 0.0000", "-1.6177 2.8020 0.0000", "0.0000 0.0000 5.2115"], "supercell_matrix": [[2, 4, -1], [1, -3, -1], [-4, -3, -1]], "nearest_image_Å": 12.4, "means_over_directions_in_r²SCAN": {"optical_permittivity": 4.36, "static_permittivity": 9.08, "mean_longitudinal_optical_phonon_meV": 70}, "masses_of_one_band_and_valley_in_HSE06": {"electron": {"density_of_states": 0.25, "harmonic_mean": 0.25}, "hole": {"density_of_states": 1.7, "harmonic_mean": 0.7}}}, "notes_on_the_results": {"notes_with_values_in_HSE06_unless_they_name_another_method": ["This Ag_Zn–S_O(-1) lies 0.06 eV above the lowest that was found at that charge, and so is metastable. The level between the two charges' lowest states is at 1.58 eV from the valence band's edge."]}, "run_times": ["HSE06 relaxation and search for lower electronic states in our DFT code, 4 runs (140 atoms): 20 to 31 s each on one H100.", "HSE06 in our DFT code: both charges' relaxations, the points of both curves, and the searches for lower electronic states (140 atoms): 182 s on one H100.", "HSE06 relaxation of the perfect supercell, and band edges in the primitive cell, in our DFT code (140 atoms): 13 s on one H200.", "HSE06 electron–phonon couplings with the band edges in our DFT code (140 atoms): 102 s on one H100.", "DD-r²SCAN in our DFT code: both charges' relaxations, the points of both curves, and the searches for lower electronic states (140 atoms): 237 s on one H100.", "DD-r²SCAN relaxation of the perfect supercell, and band edges in the primitive cell, in our DFT code (140 atoms): 17 s on one H200.", "HISS in our DFT code: both charges' relaxations, the points of both curves, and the searches for lower electronic states (140 atoms): 221 s on one H100.", "HISS relaxation of the perfect supercell, and band edges in the primitive cell, in our DFT code (140 atoms): 26 s on one H200.", "r²SCAN in our DFT code: both charges' relaxations, the points of both curves, and the searches for lower electronic states (140 atoms): 651 s on 32 vCPUs (Intel Xeon 6975P-C).", "r²SCAN relaxation of the perfect supercell, and band edges in the primitive cell, in our DFT code (140 atoms): 12 s on 32 vCPUs (AMD EPYC)."]}